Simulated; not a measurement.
{"formula": "K2CuVSe4", "space_group": "Fddd", "property": "refractive index and optical absorption", "method": {"name": "r²SCAN+rVV10 by independent particles, moved to HSE06's gap, without excitons, local fields, phonons or spin–orbit coupling", "program": "dft", "known_error": "In our tests on 54 crystals with direct gaps over 1.2 eV, it missed the refractive index measured below the gap by 3% on average, while Abbe numbers were about a quarter too high, and absorption near the edge was often only half the measured."}, "notes": ["The onsets share the error of HSE06's gap. In our tests on nine compounds of Cu with an early transition metal, HSE06 was usually too wide, by 0.3 eV on average, and in two such oxides of Ag it was within 0.25.", "Coordinates of k are in the reciprocal axes of the conventional cell.", "The remaining notes are on the crystal's structure and ground state.", "r²SCAN+rVV10 puts Cu's and Ag's filled d levels too high, so such a compound's gap is typically 0.6 to 1.1 eV too narrow, and can close."], "caution": "Some of these results are doubtful; see the notes after them.", "values": {"refractive_index_at_long_wavelengths": 2.49, "electronic_permittivity": 6.2, "refractive_index_at_589_nm": 3.09, "refractive_index_at_589_nm_by_polarisation": {"along a": 3.36, "along b": 3.12, "along c": 2.77}, "birefringence_at_long_wavelengths": 0.271, "birefringence_at_589_nm": 0.591, "abbe_number": null, "onset_of_direct_absorption_at_1_per_μm_eV": 2.15, "onset_above_band_gap_eV": 0.24, "onset_of_direct_absorption_at_10_per_μm_eV": 2.3, "direct_absorption_at_589_nm_per_μm": 0.39, "efficiency_of_an_ideal_solar_cell_0.5_μm_thick_by_direct_absorption_percent": 17.2}, "structure": {"origin_choice": 2, "cell": {"a": 5.588, "b": 13.163, "c": 23.234}, "sites": [["K", "16g", 0.125, 0.125, 0.4444], ["Cu", "8a", 0.125, 0.125, 0.125], ["V", "8b", 0.125, 0.125, 0.625], ["Se", "32h", 0.109, 0.2736, 0.9322]], "relaxed_in": "r²SCAN+rVV10", "starting_structure": "a measured one from the Crystallography Open Database"}, "ground_state": {"method": "r²SCAN+rVV10", "program": "dft", "energy_above_hull_meV_per_atom": 0, "magnetic_order": "none"}, "notes_on_the_results": {"notes": ["Every transition is moved up by 0.73 eV, which makes the least direct gap 2.09 eV, as in HSE06. The band gap in HSE06 is 1.92 eV, and without phonons nothing is absorbed between the two.", "The transition across r²SCAN+rVV10's least direct gap, at a point near k = (0.46, 0, 0), is weak: its Kane energy 2|p|²/m is 0.11 eV, as a mean over polarisations (0.00 along a, 0.32 along b and 0.00 along c). The first transition at that point whose mean Kane energy is 1 eV or more lies 2.80 eV higher.", "Some polarisation reaches 1 per μm at 2.10 eV, and at 2.22 eV all of them do, a spread of 0.12 eV. By axis, it is first reached at 2.22 eV along a, 2.10 eV along b and 2.22 eV along c.", "Up to 9 eV, the mean ε₂, smoothed, has 5 peaks, of which the lowest in energy and the most prominent are 5.9 at 2.9 eV, 7.5 at 3.5 eV, 5.4 at 4.4 eV and 4.8 at 5.3 eV.", "Light of 589 nm lies above the direct gap, so the index there is the real part of a complex one, which we haven't tested and which can change fast with the wavelength. The mean index rises by 0.0812 from 656 to 486 nm, for an Abbe number of 25.9, which doesn't count, since the crystal absorbs at or near those wavelengths.", "Sunlight (AM1.5G) offers 16.6 mA/cm² above the band gap of 1.92 eV, of which a film 500 nm thick on a mirror, with no reflection at its front, absorbs 11.7 by direct transitions. With only the radiative loss of a perfect absorber with that gap, a film's efficiency would be 17.2%."]}, "run_times": {"this_property": ["HSE06 single point with band energies (16 atoms, 40 k-points, bands at 2 k-points): 39 s on 32 vCPUs (AMD EPYC).", "r²SCAN+rVV10 single point with independent-particle optics, 2 runs (16 atoms, 48 k-points): 52 s (1 k-point for the optics, 35 empty bands) and 13 min (87 empty bands) on 4 vCPUs (AMD EPYC).", "Together these used 77 vCPU-minutes."]}}